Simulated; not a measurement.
{"formula": "CaNi4Zn", "space_group": "P-6m2", "property": "electric field gradients and quadrupole couplings", "method": {"name": "r²SCAN", "program": "our DFT code", "known_error": "In our tests on 74 crystals, none a known magnet or with a U, 83 quadrupole couplings lay typically 10% from the measured ones, but small ones can be far off, and in four salts with nearly degenerate d orbitals Fe's Mössbauer splittings were mostly 1.6 to 3 times too large."}, "notes": ["The gradients are for atoms at rest. Vzz is the tensor's principal value of largest size. A coupling is the size of eQVzz/h, for the isotope's tabulated quadrupole moment Q (Stone, IAEA, INDC(NDS)-0833, 2021). A site's number counts its element's sites in the structure's order.", "The gradients are those of the magnetic state, whose order, uneven filling of the orbitals or slight distortion can give a site a gradient or an asymmetry that the structure's symmetry forbids. Where it makes a site's atoms differ, the largest is given. An NQR line leaves out the hyperfine field of that order, which would split it."], "caution": "Some of these results are doubtful; see the notes after them.", "structure": {"cell": {"a": 4.966, "c": 3.898}, "sites": [["Ca", "1a", 0, 0, 0], ["Ni", "1c", "1/3", "2/3", 0], ["Ni", "3k", 0.498, 0.502, 0.5], ["Zn", "1e", "2/3", "1/3", 0]], "relaxed_in": "r²SCAN", "starting_structure": "a calculated one, made by putting other elements into a structure from the Materials Project or the Crystallography Open Database and relaxing it with the learned potential PET-OMat"}, "values": {"sites": {"Ca": {"Vzz_1e21_V_per_m2": 1.69, "asymmetry": 0.0, "isotope": "43Ca", "quadrupole_coupling_size_MHz": 1.66, "highest_NQR_line_MHz": 0.356}, "Ni1": {"Vzz_1e21_V_per_m2": -0.91, "asymmetry": 0.0, "isotope": "61Ni", "quadrupole_coupling_size_MHz": 3.58, "highest_NQR_line_MHz": 1.79}, "Ni2": {"Vzz_1e21_V_per_m2": -2.05, "asymmetry": 0.42, "isotope": "61Ni", "quadrupole_coupling_size_MHz": 8.03, "highest_NQR_line_MHz": 4.13}, "Zn": {"Vzz_1e21_V_per_m2": -8.21, "asymmetry": 0.0, "Vzz_axis": "along c", "isotope": "67Zn", "quadrupole_coupling_size_MHz": 24.2, "highest_NQR_line_MHz": 7.26}}}, "ground_state": {"method": "r²SCAN", "program": "our DFT code", "energy_above_hull_meV_per_atom": 0, "magnetic_order": "ferromagnetic"}, "notes_on_the_results": {"notes": ["The gradient at Ni1 and Ni2 is less sure than the known error says. In our repeats of gradients over 0.3 × 10²¹ V/m² that passed our other checks, our DFT code's and VASP's sizes differed by over a quarter at 17 of 48 sites of Ni and 12 of 44 of Ir, against 4% of all others.", "At Ca, Ni1 and Ni2, a coarser mesh of k-points may change the gradient by up to a quarter, or by 0.04 × 10²¹ V/m² where it is small.", "The remaining notes are on the crystal's structure and ground state.", "DFT often gives a metal weak moments that the real one lacks, so this one's may not be real."]}, "run_times": {"this_property": ["Our DFT code, r²SCAN single point with electric field gradients (6 atoms, 6,069 k-points, spin-polarised): 83 s on 16 vCPUs (AMD EPYC).", "Our DFT code, r²SCAN single point with electric field gradients (6 atoms, 2,704 k-points, spin-polarised): 2.6 min on 4 vCPUs (AMD EPYC).", "Together these used 33 vCPU-minutes."]}}